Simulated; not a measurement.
{"material": "amorphous Ge₃₀Te₄₀Se₃₀", "family": "infrared chalcogenide glasses", "design": {"base": "Se", "second": "Te", "second_percent": 40, "third": "Ge", "third_percent": 30, "fourth": null, "fourth_percent": 0}, "nominal_atomic_percent": {"Ge": 30.0, "Se": 30.0, "Te": 40.0}, "method": "One cell of this glass, which learned potentials quenched from the melt and DFT then relaxed. One cell's values scatter about the glass's. The melts were cooled under a load, which was chosen to bring six trial glasses near their measured densities. So fast a quench leaves more disorder than a real glass has, and the composition may really crystallise or unmix. VASP then calculated the cells in r²SCAN+rVV10 at one k-point, without spin. A cell counts as relaxed if no force is over 0.15 eV/Å. A learned potential proposes how the ions follow a strain or a field, and directions in which it slides are pinned. That can leave one cell's modulus a fifth too high. The moduli are Voigt's averages, an upper bound. Neighbours are counted within 0.4 Å of the sum of their covalent radii but not across four-membered rings, and their means are over the atoms. The mean bond length averages each kind of bond's median. The formation energy is from the elements' crystals and molecules, whose runs had their own cutoff and k-meshes, with no correction. The electrons' responses are plain r²SCAN's. The spectrum is of independent electrons on a finer mesh, with the empty bands raised by HSE06's shift. Tauc's line is fitted where α is 100,000 to 400,000 per cm. The index is at 1550 nm, from that spectrum alone. The index leaves out the defects' absorption, below the Tauc gap or under 0.25 eV in r²SCAN. A nearly gapless cell's index can be a fifth from the others'.", "check_against_measurements": {"summary": "Against measurements on chalcogenide films and glasses, this method's mean error, and its root-mean-square error in a change, were: density 3% low and 4% (32 cases, and 1 with no value); Young's modulus 14% low and 20% (32 cases); index 7% high and 11% (18 cases); dielectric constant κ 4% high and 24% (8 cases, and 2 with no value); Tauc gap 22% low and 29% (27 cases). Over amorphous materials of all sorts, they were 1% high and 2% for 50 bond lengths, and 1% high and 13% for 53 coordination numbers. Between like materials the Tauc gap did no better than predicting no change. There were too few cases to judge dielectric constant κ. No formation energy or thermal conductivity was compared.", "properties": {"density": {"bar": "met", "least_change_taken_as_resolved": "10%"}, "Young's modulus": {"bar": "missed, with an error in a change of 20%, against a bar of 13% and 44% for predicting no change", "least_change_taken_as_resolved": "22%"}, "refractive index": {"bar": "missed, with an error in a change of 11%, against a bar of 3.5% and 22% for predicting no change", "least_change_taken_as_resolved": "13%"}, "mean bond length": {"bar": "missed, with an error in a change of 2.7% among films, against a bar of 2% and 22% for predicting no change", "least_change_taken_as_resolved": "4%"}, "mean coordination number": {"bar": "missed, with an error in a change of 13% (15% among films), against a bar of 10% and 69% for predicting no change", "least_change_taken_as_resolved": "17%"}}, "failed": {"Tauc gap, between like materials": "an error in a change of 29%, against a bar of 9% and 24% for predicting no change"}}, "atoms_in_the_cell": {"Ge": 30, "Se": 30, "Te": 40}, "density_g_per_cm3": 4.944, "youngs_modulus_gpa": 15.601, "mean_coordination": 2.58, "mean_bond_length_angstrom": 2.532, "formation_energy_ev_per_atom": -0.041, "static_dielectric_constant": 16.554, "refractive_index": 3.391, "tauc_gap_ev": 0.74, "bulk_modulus_gpa": 13.681, "shear_modulus_gpa": 5.955, "electronic_dielectric_constant": 10.052, "hse06_gap_between_levels_at_gamma_ev": 0.923, "failures": [], "structure_from_the_learned_potential": {"cubic_cell_side_angstrom": 14.723, "positions_angstrom": {"Ge": [[6.244, 9.916, 1.69], [6.285, 13.311, 11.247], [9.184, 11.482, 2.691], [2.117, 11.459, 0.127], [7.252, 3.774, 2.943], [9.511, 12.668, 12.178], [11.98, 3.929, 1.63], [9.785, 13.205, 9.774], [3.81, 0.189, 0.993], [0.264, 5.463, 4.468], [11.969, 5.123, 5.998], [8.659, 5.346, 8.254], [12.481, 10.935, 10.796], [5.261, 8.504, 8.816], [0.561, 3.929, 2.557], [2.492, 9.939, 2.105], [10.367, 4.052, 11.295], [3.91, 14.356, 6.319], [4.909, 5.224, 7.389], [1.164, 8.246, 14.086], [13.311, 10.573, 1.263], [7.91, 6.999, 11.277], [7.748, 0.494, 4.839], [3.867, 5.056, 3.898], [12.78, 7.009, 10.121], [7.096, 7.273, 14.608], [0.73, 5.75, 7.954], [8.825, 3.707, 4.841], [13.343, 13.506, 8.188], [4.095, 11.447, 8.876]], "Se": [[2.238, 7.693, 1.406], [11.458, 11.522, 12.911], [3.987, 12.854, 10.811], [12.923, 6.581, 4.2], [5.655, 7.381, 6.733], [13.868, 8.98, 10.969], [5.903, 5.762, 2.854], [8.997, 7.478, 9.211], [8.062, 8.281, 2.095], [2.162, 10.061, 12.942], [4.119, 1.102, 8.186], [7.952, 2.211, 6.473], [14.195, 5.12, 9.857], [13.577, 8.647, 14.542], [3.886, 12.915, 14.317], [4.463, 3.603, 5.674], [6.29, 10.595, 8.379], [10.239, 5.066, 0.495], [2.782, 13.728, 2.866], [7.237, 12.063, 1.479], [2.876, 3.877, 2.064], [13.96, 2.159, 11.464], [5.596, 7.485, 10.95], [0.076, 4.059, 6.381], [12.163, 7.635, 7.864], [12.527, 1.715, 0.774], [14.721, 12.445, 0.47], [6.585, 4.271, 8.801], [5.363, 9.096, 14.427], [10.429, 3.873, 8.895]], "Te": [[7.456, 13.986, 9.006], [14.684, 0.738, 7.11], [9.017, 8.452, 13.099], [0.213, 9.961, 3.502], [14.077, 5.145, 0.677], [3.927, 5.002, 13.292], [7.417, 11.17, 12.233], [10.198, 14.26, 5.094], [11.394, 1.836, 12.327], [11.28, 0.265, 8.692], [8.717, 10.557, 5.114], [14.302, 1.434, 2.676], [4.55, 10.004, 3.686], [11.12, 9.305, 5.005], [14.474, 12.623, 10.375], [12.741, 11.521, 6.485], [14.532, 12.526, 4.5], [9.143, 6.108, 5.768], [2.816, 9.193, 9.25], [2.597, 12.202, 6.889], [6.421, 1.317, 2.7], [11.258, 2.98, 4.098], [3.01, 5.356, 9.148], [1.693, 1.161, 9.177], [2.361, 6.963, 4.909], [10.599, 10.829, 8.953], [1.595, 1.626, 14.675], [3.245, 2.472, 12.505], [8.523, 3.172, 0.816], [0.033, 0.119, 12.718], [6.391, 0.636, 12.949], [1.458, 6.128, 12.572], [10.331, 9.534, 1.405], [10.764, 13.52, 2.54], [7.918, 4.473, 12.034], [8.998, 0.012, 13.748], [14.641, 8.178, 7.338], [11.681, 6.073, 12.257], [2.762, 1.006, 4.408], [6.156, 13.29, 5.537]]}}, "structure_relaxed_by_dft": {"cubic_cell_side_angstrom": 14.8, "positions_angstrom": {"Ge": [[6.247, 9.977, 1.696], [6.492, 13.283, 11.227], [9.228, 11.368, 2.773], [2.168, 11.663, 0.161], [7.233, 3.783, 2.929], [9.655, 12.547, 12.187], [11.931, 3.908, 1.613], [9.936, 13.2, 9.813], [3.908, 0.326, 0.853], [0.192, 5.537, 4.401], [12.019, 5.129, 6.056], [8.645, 5.404, 8.272], [12.64, 10.834, 10.856], [5.301, 8.555, 8.836], [0.509, 3.995, 2.51], [2.505, 10.084, 2.106], [10.351, 4.162, 11.382], [3.928, 14.347, 6.244], [4.935, 5.272, 7.397], [1.019, 8.488, 14.157], [13.387, 10.902, 1.303], [7.903, 7.02, 11.325], [7.747, 0.471, 4.83], [3.822, 5.084, 3.916], [12.925, 6.96, 10.144], [6.931, 7.302, 14.627], [0.737, 5.712, 7.922], [8.852, 3.781, 4.803], [13.584, 13.57, 8.324], [4.16, 11.532, 8.907]], "Se": [[2.022, 7.851, 1.419], [11.583, 11.389, 12.97], [4.154, 12.938, 10.882], [12.893, 6.636, 4.232], [5.675, 7.433, 6.744], [14.086, 8.891, 11.0], [5.825, 5.741, 2.762], [8.985, 7.535, 9.269], [7.991, 8.196, 2.087], [2.114, 10.266, 13.042], [4.238, 1.004, 8.111], [8.044, 2.236, 6.432], [14.296, 5.051, 9.836], [13.55, 8.955, 14.628], [4.028, 13.016, 14.406], [4.48, 3.657, 5.688], [6.346, 10.637, 8.406], [10.173, 5.083, 0.529], [3.0, 13.878, 2.749], [7.361, 12.054, 1.457], [2.845, 3.876, 2.106], [13.79, 2.281, 11.517], [5.594, 7.532, 10.97], [0.093, 4.065, 6.283], [12.264, 7.617, 7.906], [12.587, 1.694, 0.857], [0.075, 12.7, 0.49], [6.56, 4.328, 8.858], [5.247, 9.176, 14.559], [10.408, 3.947, 8.987]], "Te": [[7.663, 14.107, 9.02], [0.164, 0.882, 7.656], [8.97, 8.443, 13.228], [0.227, 10.178, 3.508], [13.997, 5.173, 0.652], [3.702, 5.445, 13.589], [7.541, 11.065, 12.167], [10.163, 14.287, 5.128], [11.327, 1.954, 12.454], [11.528, 0.218, 8.941], [8.555, 10.524, 5.153], [14.281, 1.546, 2.828], [4.583, 10.039, 3.708], [10.888, 9.098, 5.188], [14.669, 12.479, 10.458], [12.939, 11.762, 6.491], [0.052, 12.749, 4.581], [9.289, 6.212, 5.79], [2.868, 9.272, 9.347], [2.632, 12.197, 6.904], [6.339, 1.333, 2.791], [11.296, 2.996, 4.093], [3.0, 5.337, 9.129], [2.165, 0.491, 9.532], [2.313, 7.012, 4.853], [10.862, 10.85, 8.921], [1.65, 1.734, 14.538], [3.355, 2.932, 12.634], [8.533, 3.115, 0.822], [0.103, 0.31, 12.593], [6.611, 0.435, 13.031], [1.31, 6.459, 12.553], [10.233, 9.344, 1.442], [10.937, 13.315, 2.715], [7.888, 4.505, 12.101], [9.139, 14.48, 13.912], [14.725, 8.156, 7.357], [11.705, 6.205, 12.263], [2.618, 0.914, 4.455], [6.178, 13.303, 5.477]]}}, "run_times": ["melt and quench on a learned NEP in LAMMPS, and an anneal on PET-MAD-S 1.6, 6 runs (100 atoms): 1,222 to 1,265 s each on 4 vCPUs (AMD EPYC).", "r²SCAN+rVV10 relaxation in VASP, 6 runs (100 atoms): 948 to 2,536 s each on 16 vCPUs (AMD EPYC, Intel Xeon).", "r²SCAN response to a field in VASP, 4 runs (100 atoms): 1,369 to 3,561 s each on 16 vCPUs (AMD EPYC, Intel Xeon).", "r²SCAN+rVV10 force constants in VASP, 4 runs (100 atoms): 706 to 1,015 s each on 16 vCPUs (AMD EPYC, Intel Xeon).", "r²SCAN+rVV10 elastic constants in VASP, 6 runs (100 atoms): 1,085 to 1,505 s each on 16 vCPUs (AMD EPYC, Intel Xeon).", "HSE06 levels in VASP, 4 runs (100 atoms): 169 to 285 s each on 16 vCPUs (AMD EPYC, Intel Xeon).", "r²SCAN optical spectrum in VASP, 4 runs (100 atoms): 532 to 1,092 s each on 16 vCPUs (AMD EPYC, Intel Xeon)."]}